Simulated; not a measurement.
{"series": "Films of TiN (rock salt) with diffuse faces", "what_changes": "the face and the current's direction", "about": "These values are gathered from the members' own records, and the series may have further members that aren't given here. A pair of members is compared in the methods that have both. The methods disagree on it if two put it in opposite orders, each by more than any stated margin, and it's otherwise too close to tell if one is within that margin. Signs are counted likewise. A percentage is null where the mean size is within the margin. Agreement between methods doesn't show that they're right.", "quantities": [{"quantity": "the resistivity at 10 nm and 295 K, in µΩ cm", "methods_and_checks": ["Plane-wave PAW DFT, on perfect crystals, each at its functional's own 0 K lattice. Each film or square line is a flawless single crystal at 295 K, with the bulk's bands, and with walls that are assumed to scatter every electron diffusely. Grain boundaries, liners, surface states and confinement are left out, so the narrowest widths only show that model's limit. It's solved in the relaxation-time approximation, in which each state takes the transport time of the nearest patch of the Fermi surface in the bulk's full Boltzmann solution for scattering by phonons. A mean is over 192 evenly spread orientations, as for long grains in series. This model passed its lab check on elemental metals' films. With diffuse faces the main method differed from 16 measured rises in resistivity of thin single-crystal films, of 6 elemental metals and nearly all from one laboratory, by 39% on average (12 too low), where our limit for passing is 50%, and gave about half of the one magnet's. It differed from 12 less certain values by a factor of 1.5 on average. An earlier study of this model missed a stricter limit on more films. Lines are unchecked. No compound has a firm check. The indices count a conventional cell whose a, b and c are 4.23, 4.23 and 4.23 Å."], "members": [{"member": "(001), with the current along [110]", "r²SCAN": 18.2, "PBEsol": 15.5, "RPBE": 19.8}, {"member": "(001), with the current at right angles to [110]", "r²SCAN": 18.2, "PBEsol": 15.5, "RPBE": 19.8}, {"member": "(110), with the current along [1-10]", "r²SCAN": 20.1, "PBEsol": 17.5, "RPBE": 21.8}, {"member": "(110), with the current at right angles to [1-10]", "r²SCAN": 18.3, "PBEsol": 15.6, "RPBE": 19.9}, {"member": "(111), with the current along [10-1]", "r²SCAN": 19.6, "PBEsol": 17.0, "RPBE": 21.3}, {"member": "(111), with the current at right angles to [10-1]", "r²SCAN": 19.6, "PBEsol": 17.0, "RPBE": 21.3}], "agreement": {"margin": 0.2, "all methods": {"on_each_member's_sign": {"agree": 6, "disagree": 0}, "on_each_pair's_order": {"agree": 11, "disagree": 0, "too_close_to_tell": 4}}, "PBEsol against r²SCAN": {"on_each_member's_sign": {"agree": 6, "disagree": 0}, "on_each_pair's_order": {"agree": 11, "disagree": 0, "too_close_to_tell": 4}, "mean_difference": -2.65, "mean_absolute_difference_as_percent_of_the_mean_size": 13.9, "mean_absolute_difference_in_changes_between_members_as_percent_of_their_mean_size": 6.0}, "RPBE against r²SCAN": {"on_each_member's_sign": {"agree": 6, "disagree": 0}, "on_each_pair's_order": {"agree": 11, "disagree": 0, "too_close_to_tell": 4}, "mean_difference": 1.65, "mean_absolute_difference_as_percent_of_the_mean_size": 8.7, "mean_absolute_difference_in_changes_between_members_as_percent_of_their_mean_size": 6.0}}}]}